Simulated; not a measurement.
{"formula": "BaFe2(PO4)2", "space_group": "P3_121", "property": "orbital make-up of the electronic states", "method": {"name": "r²SCAN+U (U = 2.5 eV on Fe), with Löwdin's projections of the states", "program": "our DFT code", "known_error": "In our tests on eleven compounds of Cr to Ni, VASP's U, which acts on other orbitals than our DFT code's, gave the d states 1 to 9 points more of the valence edge, in one made the lowest empty state another band's, and moved the d states' centre up by up to 0.4 eV and the anion's p down by up to 0.6 in the five where those were compared, while another choice of orbitals often changes a share by 10 to 60% of itself."}, "notes": ["Our DFT code projects the states on free atoms' orbitals, made orthogonal by Löwdin's method, and our own script averages over energy, so counts and shares are approximate.", "A shell's centre is the mean energy of the middle 80% of its filled states, over all its element's atoms, and its marks are the means around their 10% and 90% points. Its count includes its share of the bonds, so a formally empty shell has one too.", "What a shell has below the lowest energy that is counted, as in the 2s bands of N, O and F, is left out, so its count can be short.", "Energies are from the valence-band top, and states are counted down to −12 eV, or −17 for Ba 5p. A shell may have gaps between its marks, so its centre is a mean and needn't be a level. Weight in a distant band can pull a mark far out, and the centre too.", "The U lowers the filled states of the shell that it acts on and raises the empty ones, so these figures depend on its size.", "The shares of the highest filled and the lowest empty state are means over any states that are degenerate with them. Those within 0.3 eV can differ, since a flatter band nearby can outweigh that state.", "The empty d shell of Ba is projected on for the shares, and not for the counts.", "The d shell of Ba is wide enough to take in part of the neighbours' states, so its weight in the filled states can be too high.", "These states are calculated without spin–orbit coupling, which would split Ba 5p.", "The remaining notes are on the crystal's structure and ground state.", "In our tests on oxides, the gap in r²SCAN with a U missed measured ones by 0.5 eV on average, and was about as often too wide as too narrow.", "r²SCAN+U can choose the wrong magnetic order, or give one to a crystal that really has none."], "caution": "Some of these results are doubtful; see the notes after them.", "structure": {"cell": {"a": 5.268, "c": 24.783}, "sites": [["Ba", "3a", 0.0203, 0, "1/3"], ["Fe", "6c", 0.2827, 0.6616, 0.7764], ["P", "6c", 0.328, 0.6803, 0.9114], ["O", "6c", 0.0202, 0.6289, 0.9232], ["O", "6c", 0.0194, 0.571, 0.2692], ["O", "6c", 0.0655, 0.6255, 0.6048], ["O", "6c", 0.2867, 0.6125, 0.5178]], "relaxed_in": "r²SCAN+U (U = 2.5 eV on Fe)", "starting_structure": "a calculated one from the Open Quantum Materials Database"}, "values": {"filled_shells": {"Ba 5p": {"electrons_per_atom": 6.0, "centre_eV": -11.96, "lower_mark_eV": -12.0, "upper_mark_eV": -10.9}, "Fe 3d": {"electrons_per_atom": 6.2, "centre_eV": -3.23, "lower_mark_eV": -6.1, "upper_mark_eV": -0.3}, "P 3p": {"electrons_per_atom": 1.0, "centre_eV": -6.56, "lower_mark_eV": -7.5, "upper_mark_eV": -4.0}, "O 2p": {"electrons_per_atom": 5.1, "centre_eV": -4.35, "lower_mark_eV": -7.7, "upper_mark_eV": -2.0}}, "shares_within_0.3_eV_of_the_valence_band_top_percent": {"Fe 3d": 90, "O 2p": 9, "the rest": 1}, "shares_within_0.3_eV_of_the_conduction_band_bottom_percent": {"Fe 3d": 41, "O 2p": 5, "Ba 5d": 1, "P 3p": 1, "the rest": 53}, "shares_of_the_highest_filled_state_percent": {"Fe 3d": 87, "O 2p": 11, "Ba 5d": 1, "the rest": 1}, "shares_of_the_lowest_empty_state_percent": {"Fe 3d": 26, "O 2p": 3, "Ba 5d": 1, "P 3p": 1, "the rest": 70}}, "ground_state": {"method": "r²SCAN+U", "program": "our DFT code", "energy_above_hull_meV_per_atom": 30, "magnetic_order": "antiferromagnetic", "kind_of_order_is_decided_in_this_method": false}, "notes_on_the_results": {"notes": ["The highest energy at which Ba 5p holds most of the states is −11.91 eV, and the next band begins 2.20 eV above that.", "The rest of the states lies in shells that aren't named, such as most elements' outer s, or in no orbital, as between the atoms. At the conduction-band bottom it is so large that the named shells are a poor description. Most metals' empty p shells aren't projected on, so their neighbours' counts and shares take in part of that weight.", "The remaining notes are on the crystal's structure and ground state.", "The crystal lies 30 meV per atom above another structure of this formula, one from the Materials Project in space group R-3.", "The magnetic order is undecided, since the lowest states are too close to rank with confidence.", "The gap depends on the order: in r²SCAN+U and on the same k-points, another state, with a net moment of 2.7 μB per formula unit, has a gap that is 0.08 eV narrower.", "The electrons with a U may settle in several states, and this is the lowest that a search found in this cell."]}, "run_times": {"this_property": ["Our DFT code, r²SCAN+U single point with density of states, 2 runs (39 atoms, 108 k-points, 432-point k-mesh for the density of states, spin-polarised): 30 to 36 min each on 16 vCPUs (Intel Xeon).", "Of these, the runs added for the analysis of the shells (methods run: r²SCAN+U) used 9.7 vCPU-hours.", "Of these, the runs added for the analysis of the band edges (methods run: r²SCAN+U) used 7.9 vCPU-hours.", "A calculation may also rest on runs that weren't added for it."]}}